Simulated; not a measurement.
{"formula": "YCrSe3", "space_group": "Pnma", "property": "refractive index and optical absorption", "method": {"name": "r²SCAN by independent particles, moved to HSE06's gap, without excitons, local fields, phonons or spin–orbit coupling", "program": "dft", "known_error": "We have no test on magnets, and in our tests on 54 other crystals with direct gaps over 1.2 eV, it missed the refractive index measured below the gap by 3% on average."}, "notes": ["In a magnet one shift for all transitions is crude, and those within an ion's own shell, which colour many such crystals, are missing.", "HSE06 can open a false gap in a magnetic chalcogenide, pnictide or intermetallic compound of V, Cr, Fe, Co or Ni that is really a metal, or make a real gap far too wide: in one of our tests three times the measured one.", "The onsets share the error of HSE06's gap. In our tests on 44 magnetic insulators of 3d metals, HSE06 missed the measured gap, mostly an edge of absorption, by 0.7 eV on average, and was usually too wide.", "The remaining notes are on the crystal's structure and ground state.", "r²SCAN can choose the wrong magnetic order, or give one to a crystal that really has none."], "caution": "The crystal's structure or ground state is in some doubt; see the notes after the results.", "structure": {"cell": {"a": 8.467, "b": 3.861, "c": 13.184}, "sites": [["Y", "4c", 0.0586, 0.25, 0.1744], ["Cr", "4c", 0.3313, 0.25, 0.9553], ["Se", "4c", 0.1995, 0.25, 0.7841], ["Se", "4c", 0.3472, 0.25, 0.5165], ["Se", "4c", 0.5042, 0.25, 0.1077]], "relaxed_in": "r²SCAN", "starting_structure": "a guess, made by putting other elements into another crystal's structure, and relaxing or resizing it with learned potentials"}, "values": {"refractive_index_at_long_wavelengths": 3.35, "electronic_permittivity": 11.2, "refractive_index_at_589_nm": 3.66, "refractive_index_at_589_nm_by_polarisation": {"along a": 3.65, "along b": 3.61, "along c": 3.76}, "birefringence_at_long_wavelengths": 0.275, "birefringence_at_589_nm": 0.147, "abbe_number": null, "onset_of_direct_absorption_at_1_per_μm_eV": 1.22, "onset_above_band_gap_eV": 0.51, "onset_of_direct_absorption_at_10_per_μm_eV": 1.72, "direct_absorption_at_589_nm_per_μm": 22, "efficiency_of_an_ideal_solar_cell_0.5_μm_thick_by_direct_absorption_percent": 18.4}, "ground_state": {"method": "r²SCAN", "program": "dft", "energy_above_hull_meV_per_atom": 55, "magnetic_order": "antiferromagnetic", "kind_of_order_is_decided_in_this_method": false}, "notes_on_the_results": {"notes": ["Every transition is moved up by 0.24 eV, which makes the least direct gap 0.72 eV, as in HSE06. That is also its band gap.", "The transition across r²SCAN's least direct gap, at Γ, is forbidden or nearly so: its Kane energy 2|p|²/m is under 0.01 eV. The first transition at that point whose mean Kane energy is 1 eV or more lies 0.66 eV higher.", "Direct absorption that is under 1 per μm, but can still matter in a thick piece, begins at the least direct gap of 0.72 eV.", "Some polarisation reaches 1 per μm at 1.14 eV, and at 1.47 eV all of them do, a spread of 0.34 eV. By axis, it is first reached at 1.47 eV along a, 1.14 eV along b and 1.26 eV along c.", "Up to 8 eV, the mean ε₂, smoothed by 0.1 eV, has a peak of 12 at 4.1 eV.", "Light of 589 nm lies above the direct gap, so the index there is the real part of a complex one, which we haven't tested and which can change fast with the wavelength. The mean index doesn't rise from 656 nm to 486, where it is 3.81 and 3.55, so it has no Abbe number.", "Sunlight (AM1.5G) offers 59.8 mA/cm² above the band gap of 0.72 eV, of which a film 500 nm thick on a mirror, with no reflection at its front, absorbs 46.2. With only the radiative loss of a perfect absorber with that gap, a film's efficiency would be 18.4%.", "The remaining notes are on the crystal's structure and ground state.", "The magnetic order is undecided, since the lowest states are too close to rank with confidence.", "The gap depends on the order: in r²SCAN and on the same k-points, another state, with a net moment of 3.0 μB per formula unit, has a gap that is 0.23 eV narrower.", "Without a U, the gap in r²SCAN of a compound with moments on an open d shell can be several times too narrow."]}, "run_times": {"this_property": ["HSE06 single point with band energies (20 atoms, 24 k-points, bands at 2 k-points, spin-polarised): 1.7 min on 16 vCPUs (AMD EPYC).", "HSE06 single point with band energies (20 atoms, 24 k-points, bands at 2 k-points, spin-polarised): 75 s on 32 vCPUs (AMD EPYC).", "PBEsol+U single point, 6 runs (20 atoms, 6 k-points, spin-polarised): 12 to 18 s each on 4 vCPUs (AMD EPYC), summing to 91 s.", "PBEsol+U search for the lowest filling of the orbitals (20 atoms, 6 k-points, spin-polarised, light settings): 16 s on 4 vCPUs (AMD EPYC).", "r²SCAN single point with independent-particle optics (20 atoms, 84 k-points, 42-point k-mesh for the optics, 268 bands, k·p interpolation between the k-points, spin-polarised): 77 s on 16 vCPUs (AMD EPYC).", "r²SCAN single point with independent-particle optics (20 atoms, 84 k-points, 1 k-point for the optics, 65 empty bands, spin-polarised): 62 s on 16 vCPUs (AMD EPYC).", "Together these used 1.9 vCPU-hours."]}}